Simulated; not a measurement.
{"material": "amorphous Zn₇₁Mg₂₉ oxide", "family": "amorphous oxide semiconductors", "design": {"base": "Zn", "second": "Mg", "second_percent": 29, "third": null, "third_percent": 0, "fourth": null, "fourth_percent": 0}, "nominal_atomic_percent": {"Mg": 14.5, "O": 50.0, "Zn": 35.5}, "method": "One cell of this glass, which learned potentials quenched from the melt and DFT then relaxed. One cell's values scatter about the glass's. Springs kept the hot anions from pairing. So fast a quench leaves more disorder than a real glass has, and the composition may really crystallise or unmix. VASP then calculated the cells in r²SCAN+rVV10 at one k-point, without spin. A cell counts as relaxed if no force is over 0.15 eV/Å. A learned potential proposes how the ions follow a strain or a field, and directions in which it slides are pinned. That can leave one cell's modulus a fifth too high. The moduli are Voigt's averages, an upper bound. Neighbours are counted within 1.32 times the cation's usual distance to its three nearest anions, and their means are over the cations. The mean bond length averages each kind of bond's median. The formation energy is from the elements' crystals and molecules, whose runs had their own cutoff and k-meshes, with no correction. The electrons' responses are plain r²SCAN's. ε∞ is from our DFT code, by perturbation theory on a 3×3×3 mesh, with the cells as VASP had relaxed them. The ions' part of κ is VASP's, with Born charges from a finite field at one k-point. The spectrum is VASP's, of independent electrons on a 3×3×3 mesh, with the empty bands raised by HSE06's shift. Tauc's line is fitted where α is 30,000 to 200,000 per cm, and no gap is given where it ends well below the cells' lowest transitions. The index is at 633 nm, from our DFT code's ε∞, with that spectrum's dispersion.", "check_against_measurements": {"summary": "Against measurements on dense films and bulk glasses of oxides and oxynitrides, this method's mean error, and its root-mean-square error in a change, were: density 1% low and 5% (45 cases); Young's modulus 18% low and 21% (29 cases); index 1% high and 3% (34 cases); dielectric constant κ 3% low and 37% (76 cases); Tauc gap 13% low and 23% (31 cases, and 1 with no value). Over amorphous materials of all sorts, they were 1% high and 2% for 50 bond lengths, and 1% high and 13% for 53 coordination numbers. No formation energy or thermal conductivity was compared. Those cases had ε∞ from VASP's finite field at one k-point, so the index and κ with our DFT code's ε∞ haven't been compared with measurements.", "properties": {"density": {"bar": "met", "least_change_taken_as_resolved": "12%"}, "Young's modulus": {"bar": "missed, with an error in a change of 21% (23% among films), against a bar of 11% and 64% for predicting no change", "least_change_taken_as_resolved": "26%"}, "refractive index": {"bar": "missed, with an error in a change of 4.1% among films, against a bar of 3.5% and 19% for predicting no change", "least_change_taken_as_resolved": "7%"}, "dielectric constant κ": {"bar": "missed, with an error in a change of 37% (45% among films), against a bar of 15% and 90% for predicting no change", "least_change_taken_as_resolved": "57%"}, "mean bond length": {"bar": "missed, with an error in a change of 2.7% among films, against a bar of 2% and 22% for predicting no change", "least_change_taken_as_resolved": "4%"}, "mean coordination number": {"bar": "missed, with an error in a change of 13% (15% among films), against a bar of 10% and 69% for predicting no change", "least_change_taken_as_resolved": "17%"}}}, "atoms_in_the_cell": {"Mg": 14, "O": 49, "Zn": 35}, "density_g_per_cm3": 4.785, "youngs_modulus_gpa": 82.815, "mean_coordination": 4.204, "mean_bond_length_angstrom": 1.986, "formation_energy_ev_per_atom": -1.864, "static_dielectric_constant": 12.139, "refractive_index": 2.03, "bulk_modulus_gpa": 85.923, "shear_modulus_gpa": 30.916, "electronic_dielectric_constant": 3.886, "hse06_gap_between_levels_at_gamma_ev": 2.405, "failures": [], "structure_from_the_learned_potential": {"cubic_cell_side_angstrom": 10.632, "positions_angstrom": {"Mg": [[1.863, 8.86, 7.691], [0.392, 0.535, 8.266], [8.296, 2.168, 9.102], [7.984, 8.624, 4.629], [5.177, 9.334, 5.768], [3.39, 7.827, 2.618], [2.957, 1.154, 6.865], [2.204, 6.922, 5.738], [9.93, 3.263, 3.253], [5.97, 1.115, 4.666], [1.905, 4.231, 1.177], [9.569, 4.762, 8.769], [1.271, 8.68, 0.041], [10.565, 6.347, 0.922]], "O": [[8.714, 6.037, 7.338], [5.378, 3.483, 8.195], [5.704, 3.931, 1.119], [2.126, 10.122, 1.035], [8.041, 4.031, 3.159], [9.683, 0.99, 9.735], [8.821, 3.593, 10.441], [5.832, 6.901, 8.718], [3.112, 4.554, 10.215], [2.836, 2.921, 6.023], [4.325, 9.286, 3.819], [2.261, 1.33, 8.701], [9.683, 9.932, 4.098], [3.125, 5.755, 7.113], [3.516, 8.413, 6.489], [7.924, 6.289, 1.338], [0.737, 7.375, 7.008], [9.623, 0.776, 6.892], [6.478, 7.774, 5.787], [10.44, 2.68, 5.029], [6.967, 0.822, 8.541], [10.003, 1.559, 2.258], [8.464, 3.478, 7.768], [5.773, 4.812, 5.79], [4.739, 7.635, 0.94], [8.368, 8.833, 8.047], [7.01, 10.202, 5.288], [4.704, 0.645, 6.216], [1.874, 7.97, 3.99], [1.999, 6.516, 1.487], [0.964, 5.437, 5.121], [6.772, 0.758, 2.664], [2.611, 7.67, 9.285], [10.574, 4.843, 2.197], [0.735, 4.142, 8.045], [4.99, 2.645, 3.633], [2.648, 4.01, 2.943], [7.264, 9.412, 0.062], [1.915, 0.815, 3.93], [1.59, 10.434, 6.472], [10.538, 6.294, 9.647], [1.462, 2.478, 0.477], [9.322, 7.16, 4.293], [0.38, 9.343, 9.062], [10.304, 8.257, 1.395], [4.7, 6.258, 3.28], [7.164, 8.4, 2.831], [4.735, 1.396, 0.158], [7.057, 2.351, 5.701]], "Zn": [[8.931, 2.478, 6.2], [4.114, 4.171, 6.79], [9.974, 7.714, 8.372], [6.112, 0.273, 10.148], [6.622, 3.716, 4.41], [5.815, 9.716, 2.802], [10.156, 2.285, 0.452], [0.069, 8.404, 3.393], [2.782, 0.904, 10.553], [1.879, 3.177, 9.22], [8.835, 5.808, 3.094], [6.16, 6.828, 2.077], [0.183, 0.601, 5.236], [5.47, 6.495, 4.971], [8.939, 9.89, 9.581], [8.409, 8.348, 1.363], [4.812, 3.586, 10.018], [5.857, 1.806, 7.276], [3.379, 6.49, 0.015], [2.963, 2.454, 4.118], [7.644, 4.307, 1.109], [7.005, 4.537, 7.256], [1.129, 0.629, 2.187], [4.498, 4.424, 2.667], [1.469, 5.619, 3.311], [2.572, 9.739, 4.748], [7.262, 7.326, 7.482], [7.975, 10.425, 6.933], [6.055, 7.985, 10.198], [5.558, 2.032, 1.823], [1.063, 3.767, 6.121], [1.544, 5.995, 8.384], [4.14, 7.205, 7.916], [8.617, 0.449, 3.02], [10.027, 6.342, 5.919]]}}, "structure_relaxed_by_dft": {"cubic_cell_side_angstrom": 10.58, "positions_angstrom": {"Mg": [[1.86, 8.804, 7.668], [0.402, 0.523, 8.222], [8.258, 2.149, 9.046], [7.95, 8.582, 4.608], [5.166, 9.295, 5.721], [3.355, 7.844, 2.566], [2.957, 1.134, 6.845], [2.184, 6.876, 5.711], [9.886, 3.248, 3.228], [5.928, 1.119, 4.62], [1.86, 4.21, 1.177], [9.522, 4.724, 8.725], [1.283, 8.6, 0.059], [10.483, 6.32, 0.915]], "O": [[8.667, 6.001, 7.318], [5.354, 3.471, 8.154], [5.665, 3.952, 1.108], [2.155, 10.013, 1.075], [7.995, 4.004, 3.128], [9.651, 0.991, 9.681], [8.781, 3.577, 10.371], [5.813, 6.809, 8.696], [3.072, 4.529, 10.166], [2.82, 2.885, 6.006], [4.306, 9.248, 3.791], [2.273, 1.292, 8.676], [9.638, 9.871, 4.092], [3.107, 5.72, 7.076], [3.511, 8.355, 6.426], [7.878, 6.274, 1.319], [0.735, 7.336, 6.976], [9.584, 0.782, 6.863], [6.448, 7.746, 5.756], [10.398, 2.663, 4.987], [6.934, 0.81, 8.493], [9.945, 1.544, 2.251], [8.414, 3.459, 7.718], [5.732, 4.817, 5.755], [4.722, 7.626, 0.935], [8.327, 8.789, 8.011], [6.993, 10.17, 5.237], [4.686, 0.626, 6.179], [1.87, 7.904, 3.966], [1.973, 6.526, 1.454], [0.95, 5.401, 5.088], [6.727, 0.769, 2.632], [2.628, 7.648, 9.235], [10.527, 4.814, 2.163], [0.726, 4.09, 8.019], [4.946, 2.637, 3.614], [2.613, 4.012, 2.934], [7.241, 9.369, 0.067], [1.903, 0.798, 3.916], [1.589, 10.371, 6.462], [10.502, 6.242, 9.599], [1.479, 2.425, 0.513], [9.272, 7.122, 4.271], [0.382, 9.288, 9.041], [10.258, 8.225, 1.388], [4.635, 6.253, 3.261], [7.121, 8.364, 2.827], [4.714, 1.407, 0.147], [7.016, 2.346, 5.652]], "Zn": [[8.885, 2.476, 6.146], [4.093, 4.138, 6.743], [9.918, 7.667, 8.336], [6.087, 0.271, 10.101], [6.577, 3.725, 4.382], [5.771, 9.681, 2.737], [10.111, 2.277, 0.451], [0.079, 8.366, 3.381], [2.781, 0.848, 10.521], [1.885, 3.13, 9.186], [8.777, 5.775, 3.085], [6.121, 6.796, 2.097], [0.188, 0.594, 5.205], [5.35, 6.505, 4.975], [8.921, 9.836, 9.547], [8.373, 8.326, 1.379], [4.778, 3.554, 9.966], [5.838, 1.81, 7.223], [3.384, 6.449, 0.019], [2.929, 2.447, 4.092], [7.604, 4.3, 1.077], [6.96, 4.539, 7.23], [1.128, 0.632, 2.165], [4.457, 4.42, 2.657], [1.468, 5.65, 3.285], [2.571, 9.683, 4.752], [7.22, 7.294, 7.445], [7.937, 10.382, 6.895], [6.052, 7.934, 10.146], [5.53, 2.057, 1.809], [1.057, 3.74, 6.096], [1.551, 5.934, 8.36], [4.136, 7.165, 7.878], [8.562, 0.446, 3.029], [9.971, 6.296, 5.891]]}}, "run_times": ["r²SCAN response to a field in our DFT code, 4 runs (98 to 102 atoms): 24 to 31 s each on one H100."]}